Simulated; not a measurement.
{"formula": "Mg2SeBr2", "space_group": "P-3m1", "property": "refractive index and optical absorption", "method": {"name": "r²SCAN+rVV10 by independent particles, moved to HSE06's gap, without excitons, local fields, phonons or spin–orbit coupling", "program": "dft", "known_error": "In our tests on 54 crystals with direct gaps over 1.2 eV, it missed the refractive index measured below the gap by 3% on average, while Abbe numbers were about a quarter too high, and absorption near the edge was often only half the measured."}, "notes": ["Local fields would lower the index and the absorption most for light polarised perpendicular to its layers. In our tests on four layered semiconductors, that index less the one within the layers was 0.2 to 0.6 too high, so a large birefringence may be half the real one, and a small one many times too small or of the wrong sign.", "The onsets share the error of HSE06's gap. In our tests on 150 semiconductors to which it gave 1 to 4 eV, HSE06 missed the measured gap by 0.3 eV on average, and was up to about 1 eV too narrow in ionic ones.", "The remaining notes are on the crystal's structure and ground state.", "The gap in r²SCAN+rVV10 is typically 20 to 30% too narrow, by our tests."], "caution": "Some of these results are doubtful; see the notes after them.", "values": {"refractive_index_at_long_wavelengths": 2.05, "electronic_permittivity": 4.19, "refractive_index_at_589_nm": 2.11, "refractive_index_at_589_nm_by_polarisation": {"across c": 2.12, "along c": 2.07}, "birefringence_at_long_wavelengths": 0.038, "birefringence_at_589_nm": 0.048, "abbe_number": 25, "onset_of_direct_absorption_at_1_per_μm_eV": 4.32, "onset_above_band_gap_eV": 0.36, "onset_of_direct_absorption_at_10_per_μm_eV": 4.86, "direct_absorption_at_589_nm_per_μm": 0, "efficiency_of_an_ideal_solar_cell_0.5_μm_thick_by_direct_absorption_percent": 0.0}, "structure": {"cell": {"a": 3.842, "c": 9.415}, "sites": [["Mg", "2d", "1/3", "2/3", 0.1681], ["Se", "1a", 0, 0, 0], ["Br", "2d", "1/3", "2/3", 0.6736]], "relaxed_in": "r²SCAN+rVV10", "starting_structure": "a calculated one from the Alexandria database"}, "ground_state": {"method": "r²SCAN+rVV10", "program": "dft", "energy_above_hull_meV_per_atom": 2, "magnetic_order": "none"}, "notes_on_the_results": {"notes": ["Every transition is moved up by 0.24 eV, which makes the least direct gap 4.25 eV, as in HSE06. The band gap in HSE06 is 3.95 eV, and without phonons nothing is absorbed between the two.", "The transition across r²SCAN+rVV10's least direct gap, at Γ, is allowed: its Kane energy 2|p|²/m is 5.99 eV, as a mean over polarisations (9.0 across c and 0.00 along c). That is summed over the 2 transitions within about 0.03 eV of the lowest.", "Some polarisation reaches 1 per μm at 4.28 eV, and at 4.80 eV all of them do, a spread of 0.52 eV. By axis, it is first reached at 4.28 eV across c and 4.80 eV along c.", "Up to 11 eV, the mean ε₂, smoothed by 0.1 eV, has peaks of 8.7 at 7.9 eV and 8.3 at 8.8 eV.", "Spin–orbit coupling, which is left out, narrows the least direct gap by 0.15 eV, and may move the onsets by as much."]}, "run_times": {"this_property": ["HSE06 single point with band energies (5 atoms, 50 k-points, bands at 2 k-points): 8 s on 16 vCPUs (Intel Xeon).", "r²SCAN+rVV10 single point with independent-particle optics (5 atoms, 144 k-points, 48 bands, k·p interpolation between the k-points): 18 s on 4 vCPUs (Intel Xeon).", "r²SCAN+rVV10 single point with independent-particle optics (5 atoms, 144 k-points, 1 k-point for the optics, 12 empty bands): 8 s on 4 vCPUs (Intel Xeon).", "Together these used 3.9 vCPU-minutes."]}}